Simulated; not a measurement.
{"formula": "V2Ni3Pd2", "space_group": "C2/m", "property": "relaxed structure and formation energy", "method": {"name": "r²SCAN", "program": "dft", "known_error": "On magnetic metals in our tests, it missed measured formation enthalpies by 0.08 eV per atom and volumes by 2% on average. Its competing phases and elements may have used any of our builds. Put on one zero, their energies agreed within 0.13 meV per atom in nine of ten, but about one magnetic run in fifty ended in another state."}, "notes": ["A learned potential took the relaxation's first steps, and DFT finished it. No distortion of lower symmetry was looked for, except any that an order of spins or orbitals brings, so the crystal may be unstable against one.", "The hull is built from a list of measured and predicted phases of these elements, in the same method. Most of those were relaxed by a learned potential and then loosely by DFT, which in a few left the potential's cell as it was.", "In our tests the cohesive energies of 22 transition metals missed by 0.4 eV per atom on average, and a compound carries its elements' errors in proportion.", "The states at the Fermi level are averaged over about 0.1 eV.", "A label such as Ni1 counts that element's sites, in the structure's order.", "The formation energy is relative to bcc V, ferromagnetic fcc Ni and fcc Pd (ferromagnetic in r²SCAN, unlike the real metal; the moments lower that metal by about 10 meV per Pd atom).", "Our list of phases has no other structure of this formula, so none was compared.", "r²SCAN can give a metal moments that are too large, or that the real one lacks, and can choose the wrong order."], "values": {"formation_energy_eV_per_atom": -0.191, "energy_above_hull_meV_per_atom": 71, "cohesive_energy_eV_per_atom": 4.69, "band_gap_eV": 0.0, "states_at_fermi_level_per_eV_per_atom": 0.68, "unenhanced_sommerfeld_coefficient_mJ_per_K2_per_mol_of_atoms": 1.6, "density_g_per_cm3": 9.39, "volume_Å3_per_atom": 12.4, "magnetic_order": "antiferromagnetic", "kind_of_order_is_decided_in_this_method": true, "net_moment_μB_per_formula_unit": 0.0, "dimensions_of_bonding": 3, "is_polar": false, "nearest_neighbours_Å": {"Ni–Ni": 2.47, "V–Ni": 2.52, "Ni–Pd": 2.55}, "neighbours": {"V": "7 Ni at 2.52 to 2.67 Å, 1 V at 2.56 Å and 4 Pd (1 at 2.58, 2 at 2.61 and 1 at 2.71 Å) [cuboctahedron]", "Ni1": "6 Pd (4 at 2.60 and 2 at 2.66 Å), 4 V at 2.60 Å and 2 Ni at 2.61 Å [cuboctahedron]", "Ni2": "4 Ni (1 at 2.47, 1 at 2.61 and 2 at 2.70 Å), 5 V (2 at 2.52, 2 at 2.54 and 1 at 2.67 Å) and 3 Pd (2 at 2.55 and 1 at 2.61 Å) [cuboctahedron]", "Pd": "6 Ni at 2.55 to 2.66 Å, 4 V (1 at 2.58, 2 at 2.61 and 1 at 2.71 Å) and 2 Pd at 2.67 Å [cuboctahedron]"}, "lowest_mixture_of_other_formulas": [{"formula": "VNi3", "space_group": "I4/mmm", "share_of_atoms": 0.571, "formation_energy_eV_per_atom": -0.223, "structure_is_from": "the Materials Project"}, {"formula": "VPd2", "space_group": "Immm", "share_of_atoms": 0.429, "formation_energy_eV_per_atom": -0.314, "structure_is_from": "the Materials Project"}], "energy_above_that_mixture_meV_per_atom": 71}, "structure": {"cell": {"a": 8.317, "b": 3.61, "c": 5.826, "beta": 97.07}, "sites": [["V", "4i", 0.4283, 0, 0.293], ["Ni", "2a", 0, 0, 0], ["Ni", "4i", 0.1338, 0, 0.429], ["Pd", "4i", 0.289, 0, 0.847]], "relaxed_in": "r²SCAN", "before_relaxation": {"source": "a calculated one from the Alexandria database", "space_group": "C2/m", "cell": {"a": 8.418, "b": 3.63, "c": 5.888, "beta": 97}, "sites": [["V", "4i", 0.4284, 0, 0.2903], ["Ni", "2a", 0, 0, 0], ["Ni", "4i", 0.133, 0, 0.4307], ["Pd", "4i", 0.2893, 0, 0.8476]]}}, "run_times": {"relaxation_and_ground_state": ["The learned potential PET-OMat, first guess at the structure, which DFT may not use (7 atoms): 17 s on 4 vCPUs (AMD EPYC).", "r²SCAN single point, 3 runs (7 atoms): from 13 s (108 k-points, spin-polarised) to 23 s (484 k-points, spin-polarised, light settings) on 4 vCPUs, summing to 52 s.", "r²SCAN single point, 16 runs (spin-polarised): from 9 s (7 atoms, 576 k-points, light settings) to 91 s (28 atoms, 320 k-points) on 16 vCPUs (AMD EPYC), summing to 7.7 min.", "r²SCAN relaxation, 2 runs (spin-polarised, 5 steps): 18 s (7 atoms, 400 k-points) and 91 s (14 atoms, 640 k-points) on 16 vCPUs (AMD EPYC).", "r²SCAN single point (14 atoms, 242 k-points, spin-polarised, light settings): 83 s on 16 vCPUs (AMD EPYC).", "r²SCAN single point (28 atoms, 121 k-points, spin-polarised, light settings): 4.3 min on 32 vCPUs (AMD EPYC).", "r²SCAN single point with band energies, 2 runs (14 atoms, 640 k-points, bands at 362 k-points, spin-polarised): 1.7 to 1.9 min each on 16 vCPUs (AMD EPYC).", "Together these used 6.3 vCPU-hours."]}}